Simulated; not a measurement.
{"fragment": "CH2CHC(O)CHC", "formula": "C5H4O", "face": "Ru(0001)", "about": "Part of a network of reactions for the thermal atomic layer deposition of Ru on itself. The slab was cut from the crystal at rev-vdW-DF2's lattice (a = 2.711, c = 4.276 Å), and is 6.4 Å thick, with its lowest 50% of atoms held. In rev-vdW-DF2's tests of this slab with Cl, CO and an adatom, a finer k-mesh than the energies' moved an energy of adsorption by up to 0.01 eV (0.5%), a wider cell (where the site was the same) by 0.01 eV (0.6%), and more held layers by 0.07 eV (3.3%), where the percentages are of those energies' mean size.", "method": "Plane-wave PAW DFT. rev-vdW-DF2 made the structures and vibrations, from starts that learned potentials proposed, and r²SCAN+rVV10, optB88-vdW and RPBE are single points on those structures. optB88-vdW is close kin to rev-vdW-DF2, so their agreement shows little, and RPBE has no dispersion, so it binds large fragments too weakly. A star marks what is adsorbed. Each fragment is alone in its cell on a clean face, where a film that grows is crowded and rough. Energies are electronic, with no zero-point energy unless they say so. The slab is Ru64, with its lowest 32 atoms held, in a cell of 1.02 nm² by 22.5 Å, with a dipole correction. Its k-mesh is 2×2 shifted for structures and 3×3 shifted for energies, which are extrapolated from a Gaussian smearing of 0.2 eV. Each energy had a search for lower electronic states. rev-vdW-DF2's also tested for a magnet, and the other methods have spin only where it found one. Free molecules and solids were relaxed in rev-vdW-DF2 too, in cells and meshes of their own, and each method has one cutoff for them and the slab. Atoms count as bonded within 1.22 times the sum of their covalent radii plus 0.1 Å, and hollows of different stacking aren't told apart. Wavenumbers are with the slab held still, so by the reduced mass the stretch of a bond to one of its atoms is too low, by up to about half where that atom is much the lighter.", "search": "The learned potential PET-MAD relaxed 112 starts, which were made by docking it at random sites. It then tried 96 changes to the lowest. Another learned potential relaxed 144 more starts. DFT relaxed 5 of the proposed structures.", "known_errors": ["Against 9 binding energies of H, O and small molecules on Ru, Rh and Ir, derived from measurements, the mean absolute error was 0.33 eV (29% of the mean size) in rev-vdW-DF2, 0.49 (43%) in r²SCAN+rVV10, 0.33 (29%) in optB88-vdW and 0.29 (25%) in RPBE. In rev-vdW-DF2, all of them were too strong. RPBE's error is mostly that of NH₃ and two alkanes, which it binds too weakly or not at all. In rev-vdW-DF2, 7 differences between them of over 0.2 eV (0.61 on average) were 25% off, and 100% had the right sign. So rev-vdW-DF2 missed our pass mark (0.2 eV and 25%, with differences under 50% off and 85% right in sign). Trends between faces are barely tested. No measured case had a halogen, a precursor or a large ligand, or was on Mo or a compound.", "A random 75 early fragments were searched again, about three times as hard and from another seed. In rev-vdW-DF2 that found a state over 0.1 eV lower (3% of a mean formation energy) in 6 of them, by at most 0.8 eV. The larger ones among them had had about 50 to 65 starts on PET-MAD, where later ones have 112."], "first_starts_that_became_something_else_on_PET-MAD": {"cyclo[C(O)CHCCH2CH]*": 2}, "formation_energy_eV": {"reaction": "5 CH4(g) + H2O(g) → CH2CHC(O)CHC* + 9 H2(g)", "rev-vdW-DF2": 4.05, "r²SCAN+rVV10": 4.45, "optB88-vdW": 4.16, "RPBE": 6.34, "range": "2.29 eV, 48% of their mean size (0.40 eV without RPBE)", "signs": "agree"}, "in_rev-vdW-DF2": {"bonded": "C to 3 Ru; C to 1 Ru (×4); O to 1 Ru", "bonds_to_the_slab_Å": {"C1–Ru(s)": [2.01, 2.02, 2.09], "C2–Ru(s)": [2.17], "C4–Ru(s)": [2.53], "O5–Ru(s)": [2.04], "C6–Ru(s)": [2.18], "C8–Ru(s)": [2.23]}, "own_bonds_Å": {"C1–C2": 1.44, "C2–C4": 1.46, "C4–O5": 1.31, "C4–C6": 1.47, "C6–C8": 1.44}, "bader_charge_e": -1.09, "bader_charges_e": {"C1": -0.49, "C2": -0.1, "C4": 0.65, "O5": -1.05, "C6": -0.11, "C8": -0.18}, "work_function_eV": {"clean": 5.3, "with_it": 4.79}, "d_band_centre_of_the_bonded_atoms_when_clean_eV": -1.46, "largest_move_of_a_slab_atom_Å": 0.14, "wavenumbers_cm-1": "98 152 200 302 317 351 405 453 470 493 545 605 653 721 767 808 841 944 1014 1082 1118 1140 1249 1309 1333 1382 2849 3037 3038 3059", "poses_and_their_eV_above_it_on_the_structures_mesh": [["C to 3 Ru; C to 1 Ru (×4); O to 1 Ru", 0.0], ["C to 3 Ru; C to 1 Ru (×3); O to 1 Ru; C to 2 Ru", 0.07], ["C to 3 Ru (×2); C to 1 Ru (×3); O to 1 Ru", 0.1], ["C to 3 Ru; C to 1 Ru (×3); O to 1 Ru; C to 2 Ru", 0.29], ["C to 3 Ru; C to 1 Ru (×4); O to 1 Ru", 0.44]], "structure_Å": "C1 0.00 0.00 1.28; C2 -0.06 1.18 2.11; H3 0.79 1.51 2.71; C4 -1.27 2.01 2.12; O5 -2.47 1.48 2.02; C6 -1.18 3.47 2.25; H7 -0.27 3.88 2.71; C8 -2.35 4.29 2.09; H9 -2.33 5.30 2.51; H10 -3.33 3.78 2.22; Ru(s) -1.40 -0.80 0.07; Ru(s) 1.45 -0.77 0.10; Ru(s) 0.06 1.64 -0.01; Ru(s) -2.72 1.57 -0.01; Ru(s) -1.32 3.98 0.13"}, "run_times": ["a search for a fragment's poses with the learned potential PET-MAD (74 atoms): 328 s on 16 vCPUs (AMD EPYC).", "relaxations with a learned potential, and not DFT (74 atoms): 18 s on one shared H100.", "rev-vdW-DF2 relaxation of a slab, 6 runs (64 to 74 atoms): 29 to 89 s each on 16 vCPUs (AMD EPYC).", "rev-vdW-DF2 single point on a slab, with a search for lower electronic states, 4 runs (64 to 74 atoms): 16 to 310 s each on 16 vCPUs (AMD EPYC).", "r²SCAN+rVV10 single point on a slab, with a search for lower electronic states, 2 runs (64 to 74 atoms): 125 to 130 s each on 16 vCPUs (AMD EPYC).", "optB88-vdW single point on a slab, with a search for lower electronic states, 2 runs (64 to 74 atoms): 32 to 48 s each on 16 vCPUs (AMD EPYC).", "RPBE single point on a slab, with a search for lower electronic states, 2 runs (64 to 74 atoms): 24 to 32 s each on 16 vCPUs (AMD EPYC).", "rev-vdW-DF2 force constants of an adsorbate by finite differences in the DFT code, 2 runs (74 atoms): 323 to 360 s each on 16 vCPUs (AMD EPYC)."]}